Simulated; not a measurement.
{"formula": "K2CuCrSe4", "space_group": "Fddd", "property": "band gap", "method": {"name": "HSE06, without phonons or spin–orbit coupling", "program": "dft", "known_error": "In our tests on 44 magnetic insulators of 3d metals, HSE06 missed the measured gap, mostly an edge of absorption, by 0.7 eV on average, and was usually too wide."}, "notes": ["The least direct gap is taken within one spin.", "HSE06's band edges were sought on its k-mesh, at points where the ground state's bands lie at or near their edges, and where its own levels pointed to a narrower gap. So a place that symmetry doesn't fix is usually taken from those bands, and is only rough.", "HSE06 can open a false gap in a magnetic chalcogenide, pnictide or intermetallic compound of V, Cr, Fe, Co or Ni that is really a metal, or make a real gap far too wide: in one of our tests three times the measured one.", "Coordinates of k are in the reciprocal axes of the conventional cell.", "The remaining notes are on the crystal's structure and ground state.", "Without a U, r²SCAN+rVV10 can turn an insulating sulfide or selenide with moments into a metal, as r²SCAN did GaV₄S₈ in our tests, though most such metals had no gap in HSE06 either.", "r²SCAN+rVV10 can give a metal moments that are too large, or that the real one lacks, and can choose the wrong order."], "caution": "The crystal's structure or ground state is in some doubt; see the notes after the results.", "structure": {"origin_choice": 2, "cell": {"a": 5.656, "b": 12.904, "c": 23.024}, "sites": [["K", "16g", 0.125, 0.125, 0.4443], ["Cu", "8a", 0.125, 0.125, 0.125], ["Cr", "8b", 0.125, 0.125, 0.625], ["Se", "32h", 0.1091, 0.2731, 0.9321]], "relaxed_in": "r²SCAN+rVV10", "starting_structure": "a calculated one, made by putting other elements into a structure from the Materials Project or the Crystallography Open Database and relaxing it with the learned potential PET-OMat"}, "values": {"band_gap_eV": 0.31, "gap_type": "indirect", "valence_top_at": "zone-boundary point k = (0.5, 0.5, 0.5)", "conduction_bottom_at": "near k = (0, 0, 0.67)", "least_direct_gap_eV": 0.58, "least_direct_gap_at": "near k = (0, 0, 0.89)"}, "ground_state": {"method": "r²SCAN+rVV10", "program": "dft", "energy_above_hull_meV_per_atom": 77, "band_gap_eV": 0.0, "magnetic_order": "ferromagnetic", "kind_of_order_is_decided_in_this_method": false}, "notes_on_the_results": {"notes": ["Both edges belong to the majority spin.", "The remaining notes are on the crystal's structure and ground state.", "The magnetic order is undecided, since the lowest states are too close to rank with confidence."]}, "run_times": {"this_property": ["HSE06 single point with band energies, 3 runs (16 atoms, 75 k-points, spin-polarised): from 2.4 min to 3.8 min (both of those: bands at 6 k-points) on 32 vCPUs (Intel Xeon), summing to 9.6 min.", "PBEsol+U single point, 4 runs (16 atoms, 9 k-points, spin-polarised): 13 to 32 s each on 4 vCPUs (Intel Xeon), summing to 90 s.", "PBEsol+U search for the lowest filling of the orbitals (16 atoms, 9 k-points, spin-polarised, light settings): 3.5 min on 4 vCPUs (Intel Xeon).", "Together these used 5.4 vCPU-hours."]}}